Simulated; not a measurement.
{"material": "Pnma GeSe(100) on R-3m Bi₂Te₃(0001)", "family": "junctions of semiconductors and insulators", "design": {"substrate": "Bi2Te3", "film": "GeSe", "fit": 1}, "method": "One abrupt interface between two stoichiometric slabs in vacuum, at 0 K, with the film strained to the substrate. Indices are on the axes of each space group's standard setting. Each crystal was relaxed beforehand in r²SCAN+rVV10 in VASP. The learned potential PET-MAD ranked its faces and endings, and with D3 chose the arrangement, and but for magnetic metals and some other magnets set the film's thinning and inner displacements and each slab's far face, which DFT holds as they are. r²SCAN+rVV10 in our DFT code (PAW, 480 eV, dipole correction) relaxed up to 6 Å on each side of the interface, and the same atoms of each slab alone, for up to three pairs of endings. The values are those of the pair with the highest work of separation less the cost of its two cuts, which is the potential's less what the bare slabs gain in DFT. Band edges are those of the unstrained bulk crystals in HSE06, plus any spin–orbit shift, lined up by the atoms' potentials in each slab's middle, and followed to the interface along any field there. The spin–orbit shifts of Bi₂Te₃ are HSE06's own, on that build. They're how far the whole zone's edges move, against the mean potential, when the coupling is turned on. The spin–orbit shifts of GeSe are from r²SCAN in VASP.", "check_against_measurements": {"summary": "The valence offsets were compared with published measurements on 103 pairs, whatever face was measured, and the conduction offsets on 40, many of them derived from measured gaps. They were 0.91 and 0.93 eV off (root mean square). Half of the valence offsets were within 0.38 eV, but 19 missed by over 1 eV, and the worst by 3.9 eV. Sorted afterwards, those with a face that is said to be made neutral by a partly filled plane, or with a warning of a field, did no better than predicting no change, and those with a gap of over 6 eV were about 1.2 eV off. The work and the dipole are unchecked. About a fifth of the library was added after this comparison: most of its magnets, ordered alloys and semimetals, every crystal of over 24 atoms, and those with Pr, Nd or a noble gas.", "properties": {"valence offset": {"bar": "missed, with a mean error in a change of 0.92 eV, against a bar of 0.35 and 1.76 for predicting no change", "least_change_taken_as_resolved": "0.95 eV"}, "conduction offset": {"bar": "missed, with a mean error in a change of 0.70 eV, against a bar of 0.35 and 1.42 for predicting no change", "least_change_taken_as_resolved": "0.95 eV"}}}, "known_limit": "Our DFT code often warns that a k-mesh, which is shifted off Γ, lacks the crystal's symmetry. For 107 bulk crystals with that warning, the HSE06 gaps were within 0.1 eV of VASP's. Its effect on the slabs is untested.", "warnings": ["Nothing tests how far the two crystals would react in time, or whether this interface could be grown. Other faces, endings or oxygen contents can give very different values."], "caution": "Some of these results are doubtful; see the notes after them.", "substrate": {"formula": "Bi2Te3", "space_group": "R-3m", "lattice_lengths_A": [4.393, 4.393, 31.582], "face": "(0001)", "cells_in_the_ending": 1, "outer_planes_before_relaxing": "Te, Bi at 1.7 Å", "on_the_relaxed_bare_face": "each element's outermost atom lies at a depth of 0.0 Å for Te and 1.7 Å for Bi", "hse06_gap_eV": 0.08, "r2scan_rvv10_gap_without_spin_orbit_coupling_eV": 0.72, "spin_orbit_coupling_included": true, "bare_ionisation_energy_eV": 5.3, "bare_electron_affinity_eV": 5.22}, "film": {"formula": "GeSe", "space_group": "Pnma", "lattice_lengths_A": [10.904, 3.785, 4.571], "face": "(100)", "cells_in_the_ending": 1, "outer_planes_before_relaxing": "GeSe, GeSe at 2.6 Å", "on_the_relaxed_bare_face": "each element's outermost atom lies at a depth of 0.0 Å for Ge and 0.2 Å for Se", "note": "The lattice lengths are the unstrained crystal's, and the bare levels the strained film's.", "hse06_gap_eV": 1.33, "r2scan_rvv10_gap_without_spin_orbit_coupling_eV": 1.04, "spin_orbit_coupling_included": true, "bare_ionisation_energy_eV": 4.88, "bare_electron_affinity_eV": 3.55}, "fit": "2 cells of GeSe(100) on 2 of Bi₂Te₃(0001), with [001] along [1-210], in 33.4 Å² and 70 atoms; the film is strained by +0.5% and −3.9% in the plane and +1.0% along its normal", "values": {"valence_offset_eV": null, "conduction_offset_eV": null, "work_of_separation_J_per_m2": 0.33, "shortest_distance_across_A": 3.34, "interface_dipole_eV": null, "alignment": null}, "standard_errors": {}, "definitions": {"valence_offset_eV": "The film's valence edge less the substrate's.", "conduction_offset_eV": "The film's conduction edge less the substrate's.", "work_of_separation_J_per_m2": "The energy to part the interface into two relaxed slabs, with the film still strained.", "shortest_distance_across_A": "The shortest distance between an atom of the substrate and one of the film.", "interface_dipole_eV": "How far joining raises the film's levels against the substrate's, from where a common vacuum level puts them."}, "search": ["the learned potential PET-MAD, with D3's dispersion, relaxed 32 placings, and has a work of separation of 0.33 J/m² for this one", "Bi₂Te₃ ends, before relaxing and in one cell of its face, in Te, Bi at 1.7 Å", "GeSe ends, before relaxing and in one cell of its face, in GeSe, GeSe at 2.6 Å"], "other_endings": [], "bonding": "shortest distance across 3.34 Å (Ge–Te, the film's atom first); contacts within 1.17 times their covalent radii and 0.7 Å of both atoms' shortest: none", "structure": {"cell_A": [[4.393, 0.0, 0.0], [0.0, 7.609, 0.0], [0.0, 0.0, 71.68]], "symbols": "Te Bi Te Bi Te Te Bi Te Bi Te Te Bi Te Bi Te Te Bi Te Bi Te Te Bi Te Bi Te Te Bi Te Bi Te Ge Se Se Ge Ge Se Se Ge Ge Se Se Ge Ge Se Se Ge Ge Se Se Ge Ge Se Se Ge Ge Se Se Ge Ge Se Se Ge Ge Se Se Ge Ge Se Se Ge", "substrate_atoms": 30, "positions_from_the_learned_potential_A": [[0.01, 0.0, 7.45], [2.2, 1.27, 9.16], [0.0, 2.54, 11.22], [0.0, 0.0, 13.26], [2.2, 1.27, 14.98], [0.0, 2.54, 17.99], [2.2, 3.8, 19.71], [2.2, 1.27, 21.75], [0.0, 2.54, 23.79], [2.2, 3.8, 25.5], [2.2, 1.27, 28.52], [4.39, 2.54, 30.24], [4.39, 0.0, 32.29], [2.2, 1.27, 34.32], [4.38, 2.53, 36.06], [2.2, 3.81, 7.45], [0.01, 5.08, 9.16], [2.2, 6.34, 11.22], [2.2, 3.8, 13.26], [4.39, 5.07, 14.98], [2.2, 6.34, 17.99], [4.39, 7.61, 19.71], [4.39, 5.07, 21.75], [2.2, 6.34, 23.79], [4.39, 7.61, 25.5], [0.0, 5.07, 28.52], [2.2, 6.34, 30.24], [2.2, 3.8, 32.29], [4.38, 5.04, 34.33], [2.21, 6.34, 36.02], [0.03, 4.36, 64.23], [1.75, 2.46, 64.06], [3.95, 4.37, 61.74], [2.24, 2.47, 61.57], [1.24, 4.38, 58.69], [3.94, 2.47, 58.44], [1.74, 4.37, 56.18], [3.44, 2.48, 55.93], [0.02, 4.36, 53.18], [1.71, 2.46, 52.94], [3.91, 4.37, 50.67], [2.21, 2.46, 50.42], [1.24, 4.38, 47.68], [3.94, 2.47, 47.43], [1.74, 4.37, 45.16], [3.44, 2.48, 44.91], [0.08, 4.48, 41.99], [1.81, 2.57, 41.8], [4.02, 4.5, 39.47], [2.3, 2.58, 39.29], [0.03, 0.56, 64.23], [1.75, 6.27, 64.06], [3.95, 0.56, 61.74], [2.24, 6.27, 61.57], [1.24, 0.57, 58.69], [3.94, 6.27, 58.44], [1.74, 0.57, 56.18], [3.44, 6.28, 55.93], [0.02, 0.55, 53.18], [1.71, 6.27, 52.94], [3.91, 0.56, 50.67], [2.21, 6.26, 50.42], [1.24, 0.57, 47.68], [3.94, 6.27, 47.43], [1.74, 0.57, 45.16], [3.44, 6.28, 44.91], [0.08, 0.68, 41.99], [1.8, 6.38, 41.91], [4.01, 0.66, 39.48], [2.26, 6.37, 39.37]], "relaxed_positions_A": [[0.01, 0.0, 7.45], [2.2, 1.27, 9.16], [0.0, 2.54, 11.22], [0.0, 0.0, 13.26], [2.2, 1.27, 14.98], [0.0, 2.54, 17.99], [2.2, 3.8, 19.71], [2.2, 1.27, 21.75], [0.0, 2.54, 23.79], [2.2, 3.8, 25.5], [2.2, 1.27, 28.52], [4.39, 2.54, 30.24], [4.39, -0.0, 32.29], [2.2, 1.26, 34.34], [4.39, 2.53, 36.06], [2.2, 3.81, 7.45], [0.01, 5.08, 9.16], [2.2, 6.34, 11.22], [2.2, 3.8, 13.26], [4.39, 5.07, 14.98], [2.2, 6.34, 17.99], [4.39, 7.61, 19.71], [4.39, 5.07, 21.75], [2.2, 6.34, 23.79], [4.39, 7.61, 25.5], [0.0, 5.07, 28.52], [2.2, 6.34, 30.24], [2.2, 3.8, 32.29], [4.39, 5.05, 34.33], [2.21, 6.33, 36.05], [0.11, 4.45, 64.13], [1.82, 2.55, 63.96], [4.03, 4.45, 61.65], [2.32, 2.55, 61.48], [1.31, 4.46, 58.6], [4.01, 2.55, 58.35], [1.82, 4.46, 56.08], [3.51, 2.56, 55.83], [0.09, 4.44, 53.09], [1.78, 2.55, 52.84], [3.98, 4.45, 50.57], [2.29, 2.54, 50.32], [1.31, 4.46, 47.58], [4.01, 2.55, 47.33], [1.82, 4.46, 45.06], [3.51, 2.56, 44.81], [0.07, 4.47, 41.98], [1.79, 2.57, 41.76], [3.99, 4.49, 39.46], [2.29, 2.57, 39.27], [0.11, 0.64, 64.13], [1.82, 6.35, 63.96], [4.03, 0.65, 61.65], [2.32, 6.35, 61.48], [1.31, 0.66, 58.6], [4.01, 6.36, 58.35], [1.82, 0.65, 56.08], [3.51, 6.37, 55.83], [0.09, 0.64, 53.09], [1.78, 6.35, 52.84], [3.98, 0.65, 50.57], [2.29, 6.35, 50.32], [1.31, 0.66, 47.58], [4.01, 6.36, 47.33], [1.82, 0.65, 45.06], [3.51, 6.37, 44.81], [0.07, 0.68, 41.98], [1.79, 6.38, 41.88], [3.99, 0.65, 39.46], [2.24, 6.37, 39.38]], "largest_force_eV_per_A": 0.01}, "notes_on_the_results": {"warnings": ["Spin–orbit coupling may close or invert Bi₂Te₃'s gap, so its edges may be out by a few tenths of an eV.", "The calculated cell of GeSe differs in shape from its measured one by over 5%, so the fit and the strains may not be the real crystal's.", "The comparison with measurements had no search of the whole zone, and took every spin–orbit shift from r²SCAN, so it doesn't test how the edges of Bi₂Te₃ are found here."], "why_null": "Values of valence_offset_eV, conduction_offset_eV, interface_dipole_eV and alignment that aren't known to be sound are left out."}, "run_times": ["structure search with the learned potential PET-MAD and D3 (70 atoms): 140 s on 16 vCPUs (AMD EPYC).", "r²SCAN+rVV10 potentials and edges of a bulk crystal in our DFT code, 2 runs (5 to 8 atoms): 7 s each on 16 vCPUs (AMD EPYC).", "HSE06 band edges of a bulk crystal in our DFT code, 2 runs (5 to 8 atoms): 10 s each on 16 vCPUs (AMD EPYC).", "r²SCAN+rVV10 relaxation of a slab in our DFT code, 3 runs (30 to 70 atoms): 31 to 209 s each on 16 vCPUs (AMD EPYC).", "r²SCAN+rVV10 single point of a slab in our DFT code, 3 runs (30 to 70 atoms): 32 to 110 s each on 16 vCPUs (AMD EPYC).", "HSE06 band edges of Bi₂Te₃, at listed points and over the zone, in our DFT code (5 atoms): 14 s on 16 vCPUs (AMD EPYC).", "HSE06 band edges of Bi₂Te₃ over the zone, without and with spin–orbit coupling, each started from r²SCAN, in our DFT code (5 atoms): 174 s on 16 vCPUs (Intel Xeon).", "HSE06 band edges of GeSe, at listed points and over the zone, in our DFT code (8 atoms): 22 s on 16 vCPUs (Intel Xeon)."]}